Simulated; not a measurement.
{"formula": "Ti2FeRh5B2", "space_group": "P4/mbm", "property": "plasma frequency and Fermi velocity", "method": {"name": "r²SCAN", "program": "The DFT code and BoltzTraP2 26.3.1", "known_error": "In our tests on 28 metals, its plasma frequencies missed the measured ones by 13% in the median and were mostly too high, most of all in the magnets Fe and FeSn, at 1.7 and 2.6 times the measured."}, "notes": ["BoltzTraP2 interpolated the bands from 96 irreducible k-points. The sums over the Fermi surface are at 300 K, without spin–orbit coupling. The plasma frequency is Drude's, unscreened. All electrons are taken to have one mean free path λ, which isn't calculated. Correlations that make electrons heavier are left out.", "These are the figures of the magnetic order that is given, and can change much with that order.", "The remaining notes are on the crystal's structure and ground state.", "r²SCAN puts the magnetic metals Cr, Fe and Co too low in energy beside many of their compounds, so one that has been made can seem unstable, most of all where that element is among its competing phases.", "r²SCAN can give a metal moments that are too large, or that the real one lacks, and can choose the wrong order."], "structure": {"cell": {"a": 9.123, "c": 3.013}, "sites": [["Ti", "4g", 0.176, 0.676, 0], ["Fe", "2a", 0, 0, 0], ["Rh", "2c", 0, 0.5, 0.5], ["Rh", "8j", 0.0718, 0.2153, 0.5], ["B", "4g", 0.3747, 0.8747, 0]], "relaxed_in": "r²SCAN", "starting_structure": "a calculated one from the Materials Project"}, "values": {"plasma_frequency_eV": 2.91, "rms_fermi_velocity_1e5_m_per_s": 2.82, "resistivity_times_mean_free_path_1e-16_ohm_m2": 17.6, "lowest_plasma_frequency_eV": 1.56, "highest_plasma_frequency_eV": 4.53, "resistivity_times_mean_free_path_along_best_axis_1e-16_ohm_m2": 7.37, "resistivity_times_mean_free_path_along_worst_axis_1e-16_ohm_m2": 57.3, "spin_polarisation_of_current_percent": -26}, "ground_state": {"method": "r²SCAN", "program": "dft", "energy_above_hull_meV_per_atom": 63, "magnetic_order": "ferromagnetic"}, "notes_on_the_results": {"notes": ["The plasma frequency is 1.56 eV in the ab plane and 4.53 along c, with a root mean square of 2.91.", "The resistivity times λ is 57.3 × 10⁻¹⁶ Ω m² in the ab plane and 7.37 along c, with a harmonic mean of 17.6.", "The mean plasma frequency is 1.77 eV for the majority spin and 2.31 eV for the minority spin, which add in squares. In these sums the two spins have 0.12 and 0.39 states per eV and atom, with root-mean-square velocities of 3.48 and 2.57 × 10⁵ m/s. With one relaxation time, the current's spin polarisation is 26%, in favour of the minority spin."]}, "run_times": {"this_property": ["r²SCAN single point with band energies, 4 runs (20 atoms, 352 k-points, spin-polarised): from 29 s to 50 s (both of those: bands at 160 k-points) on 16 vCPUs (AMD EPYC), summing to 2.5 min.", "BoltzTraP2, band interpolation and Boltzmann transport, 2 runs (20 atoms, 22 bands): 4 s (45 irreducible k-points) and 4 s (96 irreducible k-points) on 4 vCPUs (AMD EPYC).", "Together these used 40 vCPU-minutes."]}}